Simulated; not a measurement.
{"guest": "I", "face": "Mo₃Si(110)", "about": "I in place of Si, from the face inwards. That bears on whether it gathers at the face of a growing film of Mo3Si, or is buried in it. The face was cut from the crystal with a = 4.89 Å, with Si outermost.", "method": "Plane-wave PAW DFT in VASP 6.6.1, with its usual datasets at 450 eV. rev-vdW-DF2 made the structures, from the proposals of the learned potential PET-MAD. RPBE, BEEF-vdW and r²SCAN+rVV10 are single points on those, with all lengths scaled to each one's own lattice. The face is an ideal one, in a small cell with no other defect, and energies are electronic unless they say otherwise. The slab is Mo36Si16, 10.1 Å thick with its lowest 16 atoms held, in a cell of 0.68 nm² by 23.9 Å. Its k-mesh is 3×3 for structures and 4×4 shifted for energies, which are extrapolated from a Gaussian smearing of 0.2 eV, and have a dipole correction. The slab's runs have no spin, and each state was tested for a magnet from one start in rev-vdW-DF2. Against rev-vdW-DF2's, lengths are +0.8% in RPBE, +0.4% in BEEF-vdW, -0.2% in r²SCAN+rVV10. The guest is counted from HI less ½ H2, in the gas, and the atom that it replaces from solid Si, which needn't be in equilibrium with this compound.", "search": "One Si atom was replaced in each of 2 of its planes. At each site, PET-MAD relaxed 32 starts up to 1.5 Å off the site, and DFT the lowest one or two that stayed within 2.4 Å of it and left the other atoms on theirs. Any structure in which whole planes of the film had slid was set aside, even if lower, since these values are for the unfaulted film. The guest may be lower between the atoms, on top of the face, or where a neighbour has filled the site, none of which is sought here, and nor is any barrier.", "known_errors": ["Our check against measurements, mostly quoted ones, had only lone atoms in pure metals, with no halogen and only two on a lattice site. It added the interstitials' zero-point energies. For the deepest H's energy against the enthalpy of solution in the bulk, in 14 cases (H), rev-vdW-DF2 was off by a mean 0.11 eV (24% of their mean size), and by 21% in the changes between them, which met our mark. The first figure is 42% in RPBE, 52% in BEEF-vdW and 23% in r²SCAN+rVV10. For the face's state against the deepest, beside the enthalpy of segregation, in 15 cases (C, S, Si and H), rev-vdW-DF2 was off by a mean 0.29 eV (23% of their mean size), and by 56% in the changes between them, which missed our mark. The first figure is 25% in RPBE, 25% in BEEF-vdW and 30% in r²SCAN+rVV10. Those on a lattice site were off by 0.70 eV (50%) and 0.75 eV (79%), against measurements that we had marked beforehand as weak.", "In random samples, the differences between a case's states and tops moved by a mean 0.01 eV (1% of their mean size) and at most 0.10 eV, in 174 cases, with two more k-points each way in rev-vdW-DF2. Lone atoms' formation energies then moved by a mean 0.01 eV (1% of their mean size) and at most 0.14 eV, in 171 cases. The Bader charges' grid wasn't tested.", "Our DFT code, a second code with its own datasets, differed on the energies between states and tops by a mean 0.02 eV (1% of their mean size) and at most 0.14 eV, in 122 cases, and in r²SCAN+rVV10 by a mean 0.02 eV (1% of their mean size) and at most 0.15 eV, in 122 cases. It didn't repeat the formation energies.", "On lattice sites, a larger slab moved those differences in rev-vdW-DF2 by a mean 0.11 eV (13% of their mean size) and at most 0.53 eV, in 18 cases, and the formation energies by a mean 0.09 eV (5% of their mean size) and at most 0.59 eV, in 20 cases.", "Between the atoms, a larger slab moved those differences in rev-vdW-DF2 by a mean 0.08 eV (4% of their mean size) and at most 0.37 eV, in 9 cases, and the formation energies by a mean 0.05 eV (4% of their mean size) and at most 0.20 eV, in 9 cases.", "With three times the starts, on the same potential, 1 of 119 states and 1 of 15 tops were new or over 0.05 eV lower."], "sites": [{"site_under_the_outermost_atoms_Å": 0.0, "the_guest_lies": "in the site", "formation_energy_eV": {"rev-vdW-DF2": -0.3, "RPBE": 0.39, "BEEF-vdW": -0.07, "r²SCAN+rVV10": -0.17, "range": "0.69 eV, 297% of their mean size", "signs": "differ"}, "energy_over_that_at_3.2_Å_eV": {"rev-vdW-DF2": -4.91, "RPBE": -4.97, "BEEF-vdW": -5.02, "r²SCAN+rVV10": -5.23, "range": "0.32 eV, 6% of their mean size", "signs": "agree"}, "in_rev-vdW-DF2": {"move_off_the_site_Å": 0.65, "height_over_the_clean_face's_outermost_atoms_Å": 0.63, "nearest_neighbours_Å": {"Mo": [2.91, 2.91, 3.02, 3.02, 3.1, 3.12]}, "bader_charge_e": -0.37, "largest_move_of_a_film_atom_Å": 0.1, "it_and_its_neighbours_Å": "I 0.00 0.00 0.63; Mo 2.16 1.51 -0.61; Mo -0.70 -2.53 -0.61; Mo -0.65 1.96 -1.57; Mo -2.07 -0.04 -1.57; Mo 0.84 -0.59 -2.29; Mo 2.33 -1.65 -0.63"}}, {"site_under_the_outermost_atoms_Å": 3.2, "the_guest_lies": "in the site", "formation_energy_eV": {"rev-vdW-DF2": 4.61, "RPBE": 5.36, "BEEF-vdW": 4.94, "r²SCAN+rVV10": 5.07, "range": "0.75 eV, 15% of their mean size", "signs": "agree"}, "in_rev-vdW-DF2": {"move_off_the_site_Å": 0.06, "height_over_the_clean_face's_outermost_atoms_Å": -3.18, "nearest_neighbours_Å": {"Mo": [2.71, 2.8, 2.8, 2.8, 2.8, 2.83, 2.83, 2.83, 2.83, 2.85, 2.85, 2.91]}, "bader_charge_e": -0.61, "largest_move_of_a_film_atom_Å": 0.19, "it_and_its_neighbours_Å": "I 0.00 0.00 -3.18; Mo -2.09 1.48 -2.30; Mo 2.18 -0.02 -1.43; Mo 0.75 -2.05 -1.43; Mo -0.75 -2.54 -4.08; Mo 2.15 1.55 -4.08; Mo 2.18 -1.54 -4.11; Mo 0.75 -0.53 -5.85; Mo -2.26 -1.47 -2.32; Mo 0.63 2.63 -2.32; Mo -2.18 0.02 -5.02; Mo -0.75 2.05 -5.02; Mo -0.72 0.51 -0.40"}}], "run_times": ["rev-vdW-DF2 single points on a crystal at several volumes in VASP, 2 runs (2 to 8 atoms): 395 to 710 s each on 16 vCPUs (AMD EPYC).", "RPBE single points on a crystal at several volumes in VASP, 2 runs (2 to 8 atoms): 23 to 120 s each on 16 vCPUs (AMD EPYC).", "BEEF-vdW single points on a crystal at several volumes in VASP, 2 runs (2 to 8 atoms): 395 to 517 s each on 16 vCPUs (AMD EPYC, Intel Xeon).", "r²SCAN+rVV10 single points on a crystal at several volumes in VASP, 2 runs (2 to 8 atoms): 367 to 455 s each on 16 vCPUs (AMD EPYC).", "a search with the learned potential PET-MAD, 3 runs (52 atoms): 41 to 58 s each on 16 vCPUs (AMD EPYC).", "rev-vdW-DF2 relaxation of a slab in VASP, with the learned potential PET-MAD choosing the steps, 4 runs (52 atoms): 652 to 1,158 s each on 16 vCPUs (AMD EPYC, Intel Xeon).", "rev-vdW-DF2 single point on a slab in VASP, with Bader's charges by critic2, 3 runs (52 atoms): 528 to 899 s each on 16 vCPUs (AMD EPYC, Intel Xeon).", "RPBE, BEEF-vdW and r²SCAN+rVV10 single points on a slab in VASP, 3 runs (52 atoms): 1,870 to 2,902 s each on 16 vCPUs (AMD EPYC).", "rev-vdW-DF2 test for spin in VASP, 3 runs (52 atoms): 1,137 to 2,005 s each on 16 vCPUs (AMD EPYC, Intel Xeon).", "rev-vdW-DF2 relaxation of a molecule, and its single points in four functionals, in VASP, 2 runs (2 atoms): 132 to 291 s each on 16 vCPUs (AMD EPYC, Intel Xeon)."]}